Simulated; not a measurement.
{"formula": "Cs3KCu2As2", "space_group": "Pm", "property": "Bader charges", "method": {"name": "r²SCAN+rVV10, with Bader's analysis of the density", "program": "our DFT code", "known_error": "In our tests on over 100 crystals, our DFT code's and VASP's mean charges of an element differed by 0.01 e in the median, and by about 0.3 e at most, in perchlorates, where our DFT code's match a calculation with all the electrons."}, "notes": ["A Bader charge is not an oxidation state: in a salt it's usually smaller, and in an alloy it also counts how the atoms share the space.", "Our own script averages the atoms' charges, and gives any maximum of the density on a bond between two like atoms of a non-metal or metalloid to those atoms."], "caution": "The crystal's structure or ground state is in some doubt; see the notes after the results.", "structure": {"cell": {"a": 6.254, "b": 6.167, "c": 7.125, "beta": 110.32}, "sites": [["Cs", "1a", 0, 0, 0], ["Cs", "1a", 0.3575, 0, 0.6806], ["Cs", "1b", 0.1023, 0.5, 0.3389], ["K", "1b", 0.7605, 0.5, 0.6531], ["Cu", "2c", 0.5516, 0.2432, 0.1785], ["As", "1a", 0.7583, 0, 0.4198], ["As", "1b", 0.3761, 0.5, 0.936]], "relaxed_in": "r²SCAN+rVV10", "starting_structure": "a calculated one from the Open Quantum Materials Database"}, "values": {"mean_charges_e": {"Cs": 0.67, "K": 0.76, "Cu": -0.12, "As": -1.26}, "mean_basin_volumes_Å3": {"Cs": 36.8, "K": 23.4, "Cu": 22.2, "As": 39.7}}, "ground_state": {"method": "r²SCAN+rVV10", "program": "our DFT code", "energy_above_hull_meV_per_atom": 13, "magnetic_order": "none"}, "notes_on_the_results": {"notes": ["The remaining notes are on the crystal's structure and ground state.", "The crystal's relaxation moved far from the starting structure.", "At its size, the gap in r²SCAN+rVV10 is typically 20 to 40% too narrow, by our tests, and can be under half the real one."]}, "run_times": {"this_property": ["Our DFT code, r²SCAN+rVV10 single point with Bader charges (8 atoms, 150 k-points): 61 s on 4 vCPUs (Intel Xeon)."]}}